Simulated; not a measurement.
{"formula": "TaCo4Au", "space_group": "F-43m", "property": "magnetic moments under pressure", "method": {"name": "r²SCAN, from cells of slightly less and more volume with the shape and atoms relaxed, at 0 K", "program": "dft", "known_error": "In our tests of r²SCAN on three strongly magnetic metals, the net moment's fall with pressure was within 12% of the measured one in two of them, but three times too small in YFe₂, and in 29 crystals whose d ln m/d ln V was 1 or more, another meta-GGA found no magnetic order in half, and typically differed by a factor of two in the rest."}, "notes": ["The values leave out spin–orbit coupling.", "The remaining notes are on the crystal's structure and ground state.", "r²SCAN puts the magnetic metals Cr, Fe and Co too low in energy beside many of their compounds, so one that has been made can seem unstable, most of all where that element is among its competing phases.", "r²SCAN can give a metal moments that are too large, or that the real one lacks, and can choose the wrong order."], "caution": "Some of these results are doubtful; see the notes after them.", "values": {"log_moment_slope_with_log_volume": 1.05, "hydrostatic_bulk_modulus_GPa": 211}, "structure": {"cell": {"a": 6.743}, "sites": [["Ta", "4a", 0, 0, 0], ["Co", "16e", 0.6259, 0.6259, 0.6259], ["Au", "4c", 0.25, 0.25, 0.25]], "relaxed_in": "r²SCAN", "starting_structure": "a calculated one from the Alexandria database"}, "ground_state": {"method": "r²SCAN", "program": "dft", "energy_above_hull_meV_per_atom": 25, "magnetic_order": "ferromagnetic"}, "notes_on_the_results": {"notes": ["With 2% less and more volume (steps of 0.02 in ln V), and the shape and atoms relaxed, in the same magnetic order, the pressure changes by +4.45 and −4.01 GPa, which is a bulk modulus of 211 GPa.", "The integral of the spin density's size, which is 1.39 μB per atom, changes by −2.07% when squeezed and by +2.12% when stretched, so d ln m/d ln V is 1.05. The net moment changes by −0.083 and +0.092 μB per formula unit.", "Its elastic constants didn't settle whether the structure is mechanically stable, and these results are for it with its symmetry kept."]}, "run_times": {"this_property": ["r²SCAN relaxation in a fixed cell, 3 runs (6 atoms, 11×11×11 k-mesh, spin-polarised, 3 steps): 11 to 23 s each on 16 vCPUs, summing to 47 s."]}}